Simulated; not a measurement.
{"formula": "MoO3", "space_group": "Pc", "property": "electronic permittivity and Born charges", "method": {"name": "HSE06 perturbation theory, with the ions held, on the structure from r²SCAN", "program": "dft", "known_error": "In our tests of HSE06 on 19 crystals without moments, the electronic permittivity was typically 2% from the measured one, and at worst 35% too low."}, "notes": ["The indices and the reflectance, at normal incidence, hold well below the gap and above the vibrations, and the polarisability is by Clausius and Mossotti's relation. A single permittivity is a mean over directions, and the single index and the reflectance follow from the mean electronic permittivity. The principal indices are listed lowest first, and the birefringence is their spread.", "Tensors have x along a and y in the plane of a and b, and a Born tensor is that of the atom at its site's listed position, with a row for each direction of the field. An element's sites are numbered in the structure's order.", "The structure's stability wasn't tested in HSE06.", "The remaining notes are on the crystal's structure and ground state.", "The gap in r²SCAN is typically 20 to 30% too narrow, by our tests."], "caution": "The crystal's structure or ground state is in some doubt; see the notes after the results.", "structure": {"cell": {"a": 5.341, "b": 5.375, "c": 9.215, "beta": 124.83}, "sites": [["Mo", "2a", 0, 0.2418, 0], ["Mo", "2a", 0.4997, 0.2448, 0.4857], ["O", "2a", 0.2611, 0.4668, 0.4858], ["O", "2a", 0.3242, 0.0316, 0.9849], ["O", "2a", 0.3841, 0.2579, 0.264], ["O", "2a", 0.7641, 0.2426, 0.7688], ["O", "2a", 0.8202, 0.4669, 0.0487], ["O", "2a", 0.8862, 0.0355, 0.5488]], "relaxed_in": "r²SCAN", "starting_structure": "a calculated one from the Materials Project"}, "values": {"electronic_permittivity": 4.83, "refractive_index": 2.2, "principal_refractive_indices": [2.022, 2.28, 2.28], "birefringence": 0.258, "reflectance_below_the_gap": 0.14, "electronic_polarisability_Å3_per_formula_unit": 7.27, "electronic_permittivity_tensor": [[4.41, 0, -0.5], [0, 5.2, 0], [-0.5, 0, 4.88]], "born_charges_e": [{"site": "Mo1", "mean": 7.52, "tensor": [[6.27, 0.46, -1.87], [-0.78, 8.43, -0.06], [-0.37, -0.06, 7.85]]}, {"site": "Mo2", "mean": 7.52, "tensor": [[6.77, 0.52, -0.56], [-0.71, 8.41, -0.06], [-2.08, -0.29, 7.37]]}, {"site": "O1", "mean": -2.45, "tensor": [[-2.84, 2.09, 0.18], [2.5, -3.58, -0.26], [0.5, -0.51, -0.93]]}, {"site": "O2", "mean": -2.47, "tensor": [[-2.74, 2.03, 0.18], [2.27, -3.74, -0.26], [0.45, -0.56, -0.93]]}, {"site": "O3", "mean": -2.59, "tensor": [[-1.24, -0.13, 0.91], [0.04, -0.95, 0.06], [0.57, 0.07, -5.57]]}, {"site": "O4", "mean": -2.47, "tensor": [[-0.94, -0.08, 0.84], [0.06, -0.88, 0.05], [0.28, 0.05, -5.6]]}, {"site": "O5", "mean": -2.52, "tensor": [[-2.68, 2.09, 0.18], [2.52, -3.79, -0.3], [0.39, -0.47, -1.09]]}, {"site": "O6", "mean": -2.53, "tensor": [[-2.59, 2.0, 0.15], [2.25, -3.91, -0.35], [0.28, -0.52, -1.09]]}]}, "measured": ["Measured on MoO3 (Pnma): electronic permittivity 5.7.", "Measured on MoO3 (Pnma): electronic permittivity 5.31.", "Measured on MoO3 (Pnma): refractive index 2.3."], "ground_state": {"method": "r²SCAN", "program": "dft", "energy_above_hull_meV_per_atom": 15, "magnetic_order": "none"}, "notes_on_the_results": {"notes": ["The remaining notes are on the crystal's structure and ground state.", "The crystal's relaxation began in space group P1 with 16 atoms in the primitive cell, and ended within 0.03 Å of the higher symmetry of space group Pc.", "The crystal lies 15 meV per atom above another structure of this formula, one from the Materials Project in space group P2_1/c."]}, "run_times": {"this_property": ["HSE06 single point (16 atoms, 24 k-points): 25 s on 16 vCPUs (AMD EPYC).", "HSE06 DFPT permittivity and Born charges with their ground state (16 atoms, 24 k-points, further k-points of its own for the field's response): 89 s on 16 vCPUs (AMD EPYC).", "Together these used 30 vCPU-minutes."]}}